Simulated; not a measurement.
{"formula": "La3Pd2Au3", "space_group": "Cmcm", "property": "optical response and colour of a metal", "method": {"name": "r²SCAN", "program": "dft", "known_error": "In our tests on 21 metals, its reflectance near 633 nm missed the measured one by 4 percentage points in the median, but by 19 to 28 in copper, TiN and AuAl₂, and in an earlier test by 38 in VN."}, "notes": ["The spectrum is that of independent particles, without local fields or spin–orbit coupling. The free electrons' damping isn't calculated, but taken as 0.1 eV. The transitions between bands are smeared by 0.1 eV, and their lifetimes, which would smooth peaks and dips, are left out.", "A reflectance is a flat surface's at normal incidence, and the colour is that of its mirror reflection in daylight. They and ε are means over polarisations. The film is free-standing and has that mean ε, and the sunlight is AM1.5G. The sphere is far smaller than the wavelength, and a value for a range is a mean over photon energy.", "r²SCAN puts the filled d bands of Au too high, so any transitions from them begin too low, in a true metal by some tenths of an eV. r²SCAN misplaces the f levels of La, so the transitions from or to them are unreliable.", "The lowest plasmon is taken as the first energy at which ε₁ rises through zero with an ε₂ under 2, or under 5 if that zero is sharp. The strongest peak of energy loss can lie far higher. Over 8 eV ε₁ often grazes zero, so the plasmon can be many eV wide, and another zero could have counted. Its energy hasn't been tested against measurement."], "values": {"unscreened_plasma_energy_of_free_electrons_eV": 2.8, "least_unscreened_plasma_energy_over_polarisations_eV": 1.96, "polarisation_of_plasmon_and_onset": "along a", "lowest_plasmon_eV": 11.29, "interband_onset_eV": null, "reflectance_percent": {"450 nm": 43, "550 nm": 46, "633 nm": 53, "650 nm": 53}, "permittivity_at_633_nm": {"ε1": -3.3, "ε2": 14}, "interband_ε2": {"0.5 eV": 81, "0.75 eV": 53, "1 eV": 34, "1.25 eV": 25, "1.5 eV": 20, "2 eV": 14, "3 eV": 11, "5 eV": 6.8}, "plasmonic_quality_−ε1/ε2_at_633_nm": 0.23, "colour_CIELAB": {"L*": 74, "a*": 5, "b*": 5, "C*": 7}, "sunlight_absorbed_by_an_opaque_piece_percent": 44, "daylight_through_a_10_nm_film_percent": 36, "width_of_hyperbolic_range_eV": 0.0, "absorption_of_a_small_sphere_in_water_um2_per_um3": {"400 to 700 nm": 20, "700 to 1350 nm": 6.4}, "mean_interband_ε2_from_800_to_2500_nm": 39}, "structure": {"cell": {"a": 4.217, "b": 10.676, "c": 17.114}, "sites": [["La", "4c", 0, 0.1601, 0.25], ["La", "8f", 0, 0.4241, 0.101], ["Pd", "8f", 0, 0.2813, 0.6209], ["Au", "4c", 0, 0.8799, 0.25], ["Au", "8f", 0, 0.1283, 0.0333]], "relaxed_in": "r²SCAN", "starting_structure": "a calculated one from the Open Quantum Materials Database"}, "ground_state": {"method": "r²SCAN", "program": "dft", "energy_above_hull_meV_per_atom": 0, "magnetic_order": "none"}, "notes_on_the_results": {"notes": ["The free electrons' plasma energy is 2.80 eV (3.5 along a, 2.0 along b and 2.7 along c). The plasmon is given for light polarised along a, where the crystal conducts best. That polarisation's ε₁ first rises through zero at 4.00 eV, but with an ε₂ of 6.6 that is too damped to count as a plasmon. The lowest zero that is sharp, or has little loss, is the plasmon at 11.29 eV.", "For light polarised along a, the ε₂ of the transitions between bands is already over 1 at 0.3 eV, the lowest energy that is looked at, so no onset is given. A clear window, in which it stays under 1 just above the plasmon, is looked for only where the plasmon lies under 5 eV.", "At 633 nm, by axis, ε is −6.6 + 16i along a, −3.2 + 14i along b and −0.12 + 13i along c. Depending on the polarisation, it reflects 60% along a, 53% along b and 47% along c, a contrast of 13 points.", "The absorption of a small sphere of it in water has no strong, clear peak between 0.5 and 5 eV, but rises to 61 μm² per μm³ by 5 eV. The sphere's plasmon needs ε₁ near −3.5 and a small ε₂.", "From 2.29 eV to 3.87 eV, ε₁ is negative for one polarisation and positive for another, and that is the widest of several such stretches. But to count as hyperbolic it has to be larger in size than ε₂ in both, and no such range is 0.05 eV wide. Within that stretch it comes nearest at 2.72 eV, where ε is −1.5 + 11i along a, 2.4 + 11i along b and 1.2 + 11i along c."]}, "run_times": {"this_property": ["r²SCAN single point with independent-particle optics (16 atoms, 160 k-points, 40-point k-mesh for the optics, 328 bands, k·p interpolation between the k-points): 96 s on 16 vCPUs (AMD EPYC)."]}}